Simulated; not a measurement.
{"formula": "YTi4N6", "space_group": "Cmcm", "property": "band gap", "method": {"name": "HSE06, without phonons or spin–orbit coupling", "program": "dft", "known_error": "In our tests HSE06 closed several narrow gaps, of up to 0.3 eV, and an optical one of 0.75 eV. A zero can also be false where the real crystal has a lower symmetry."}, "notes": ["The calculation keeps the crystal's symmetry, so it could miss a gap that needs orbitals or charges to order, or atoms to pair."], "structure": {"cell": {"a": 3.016, "b": 9.947, "c": 15.403}, "sites": [["Y", "4c", 0, 0.1511, 0.25], ["Ti", "8f", 0, 0.1072, 0.6338], ["Ti", "8f", 0, 0.3706, 0.5488], ["N", "4a", 0, 0, 0], ["N", "4c", 0, 0.8276, 0.25], ["N", "8f", 0, 0.2679, 0.0837], ["N", "8f", 0, 0.4659, 0.6556]], "relaxed_in": "r²SCAN", "starting_structure": "a calculated one from the Alexandria database"}, "values": {"band_gap_eV": 0.0}, "ground_state": {"method": "r²SCAN", "program": "dft", "energy_above_hull_meV_per_atom": 0, "band_gap_eV": 0.0, "magnetic_order": "none"}, "run_times": {"this_property": ["HSE06 single point with band energies (22 atoms, 96 k-points, bands at 4 k-points): 4.3 min on 16 vCPUs (AMD EPYC).", "HSE06 single point (22 atoms, 96 k-points): 2.5 min on 16 vCPUs (AMD EPYC).", "Together these used 1.8 vCPU-hours."]}}